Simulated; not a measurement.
{"material": "Im-3m Cr(110) on Pm-3m RuAl(110)", "family": "joints between two conductors", "design": {"substrate": "RuAl", "film": "Cr", "fit": 1}, "method": "One abrupt interface between two stoichiometric slabs in vacuum, at 0 K, with the film strained to the substrate. Indices are on the axes of each space group's standard setting. Each crystal was relaxed beforehand in r²SCAN+rVV10 in VASP. The learned potential PET-MAD ranked its faces and endings, and with D3 chose the arrangement, and but for magnetic metals and some other magnets set the film's thinning and inner displacements and each slab's far face, which DFT holds as they are. r²SCAN+rVV10 in our DFT code (PAW, 480 eV, dipole correction) relaxed up to 6 Å on each side of the interface, and the same atoms of each slab alone, for up to three pairs of endings. The values are those of the pair with the highest work of separation less the cost of its two cuts, which is the potential's less what the bare slabs gain in DFT.", "check_against_measurements": {"summary": "The works were compared with published values for 30 pairs. The 6 pairs of solid elements, whose values rest on estimated surface energies, were 0.27 J/m² off (root mean square), but the 24 of a metal on a carbide, nitride or boride, mostly measured as liquid drops and then raised by 28% (the median by which the solid metals' calculated surface energies exceed their liquids' measured surface tensions), were 1.3 J/m² too high on average, and their differences hardly beat predicting none (1.15 against 1.26 J/m²). The work functions of 41 faces, nearly all of elements, were 0.31 eV off, and 0.11 eV too low on average. Works between other compounds, and the distance, are unchecked. About a fifth of the library was added after this comparison: most of its magnets, ordered alloys and semimetals, every crystal of over 24 atoms, and those with Pr, Nd or a noble gas.", "properties": {"work of separation": {"bar": "missed, with an error in a change of 1.18 J/m², against a bar of 0.45 and 1.44 for predicting no change", "least_change_taken_as_resolved": "1.45 J/m²"}, "contact potential": {"bar": "missed, with an error in a change of 0.41 eV, against a bar of 0.30 and 0.82 for predicting no change", "least_change_taken_as_resolved": "0.45 eV"}}}, "warnings": ["r²SCAN makes chromium's moments several times too large, and its real order is a spin-density wave, so these values needn't be real chromium's.", "Chromium's calculated lattice constant is 2.3% over the measured one, so the strains aren't real chromium's.", "Nothing tests how far the two crystals would react in time, or whether this interface could be grown. Other faces, endings or oxygen contents can give very different values."], "substrate": {"formula": "RuAl", "space_group": "Pm-3m", "lattice_lengths_A": [2.979, 2.979, 2.979], "face": "(110)", "cells_in_the_ending": 1, "outer_planes_before_relaxing": "RuAl, RuAl at 2.1 Å", "on_the_relaxed_bare_face": "each element's outermost atom lies at a depth of 0.0 Å for Al and 0.0 Å for Ru", "bare_work_function_eV": 4.81}, "film": {"formula": "Cr", "space_group": "Im-3m", "lattice_lengths_A": [2.951, 2.951, 2.951], "face": "(110)", "cells_in_the_ending": 1, "outer_planes_before_relaxing": "Cr₂, Cr₂ at 2.1 Å", "space_group_note": "The group is that without the spins. The cell was relaxed in a magnetic order of lower symmetry.", "note": "The lattice lengths are the unstrained crystal's, and the bare levels the strained film's.", "bare_work_function_eV": 4.72}, "fit": "1 cell of Cr(110) on 1 of RuAl(110), with [001] along [001], in 12.5 Å² and 24 atoms; the film is strained by +0.9% and +0.9% in the plane and −1.0% along its normal", "values": {"work_of_separation_J_per_m2": 5.51, "shortest_distance_across_A": 2.5, "contact_potential_eV": -0.09}, "standard_errors": {}, "definitions": {"work_of_separation_J_per_m2": "The energy to part the interface into two relaxed slabs, with the film still strained.", "shortest_distance_across_A": "The shortest distance between an atom of the substrate and one of the film.", "contact_potential_eV": "The film's work function less the substrate's, on the bare faces that join."}, "search": ["the learned potential PET-MAD, with D3's dispersion, relaxed 32 placings, and has a work of separation of 6.37 J/m² for this one", "RuAl ends, before relaxing and in one cell of its face, in RuAl, RuAl at 2.1 Å", "Cr ends, before relaxing and in one cell of its face, in Cr₂, Cr₂ at 2.1 Å", "the potential has no spin, and was given V in place of Cr", "in the search, magnetic Cr kept its bulk's structure throughout"], "other_endings": [], "bonding": "shortest distance across 2.50 Å (Cr–Ru, the film's atom first); contacts within 1.17 times their covalent radii and 0.7 Å of both atoms' shortest: Cr–Ru 31.9 per nm² at 2.50–2.97 Å, Cr–Al 31.9 per nm² at 2.69–3.02 Å", "magnetism": ["bulk Cr is antiferromagnetic, with 2.7 µB on Cr, which came lowest from 3 collinear starts in VASP's r²SCAN before it was relaxed, by 293 meV for each magnetic atom; longer and non-collinear orders weren't tried, and the real crystal's may differ", "in our DFT code's spheres, which differ from VASP's, its magnetic atoms nearest the interface have 2.2 to 2.6 µB on Cr, against 3.0 µB on Cr at the bare face; inside the slab they have 2.5 µB on Cr", "Cr's cells are counted as magnetic ones, and its slab's moments needn't cancel", "with spins started as in the bulk, the joined cell has 1.4 µB, and its parts 0.0"], "moments_of_the_structures_atoms_bohr_magnetons": [0.32, -0.01, 0.11, -0.01, 0.03, -0.0, 0.03, -0.0, 0.04, -0.01, 0.22, 0.0, 3.05, -3.05, 2.55, -2.55, 2.53, -2.52, 2.53, -2.51, 2.53, -2.45, 2.61, -2.23], "structure": {"cell_A": [[2.979, 0.0, 0.0], [0.0, 4.212, 0.0], [0.0, 0.0, 36.0]], "symbols": "Ru Al Ru Al Ru Al Ru Al Ru Al Ru Al Cr Cr Cr Cr Cr Cr Cr Cr Cr Cr Cr Cr", "substrate_atoms": 12, "positions_from_the_learned_potential_A": [[0.0, 2.1, 6.53], [1.49, 4.21, 6.56], [0.0, 4.21, 8.64], [1.49, 2.1, 8.6], [0.0, 2.1, 10.71], [1.49, 4.21, 10.72], [0.0, 4.21, 12.81], [1.49, 2.1, 12.8], [0.0, 2.11, 14.9], [1.49, 0.0, 14.91], [0.0, 0.0, 17.12], [1.49, 2.11, 16.91], [2.98, 0.01, 29.47], [1.49, 2.11, 29.47], [2.98, 2.11, 27.4], [1.49, 0.01, 27.4], [2.98, 0.01, 25.34], [1.49, 2.11, 25.34], [2.98, 2.11, 23.27], [1.49, 0.01, 23.27], [2.98, 0.01, 21.21], [1.49, 2.11, 21.21], [2.98, 2.11, 19.14], [1.49, 0.01, 19.14]], "relaxed_positions_A": [[0.0, 2.1, 6.53], [1.49, 4.21, 6.56], [0.0, 4.21, 8.64], [1.49, 2.1, 8.6], [0.0, 2.1, 10.71], [1.49, 4.21, 10.72], [0.0, 4.21, 12.8], [1.49, 2.11, 12.82], [0.0, 2.11, 14.92], [1.49, 0.0, 14.9], [0.0, 0.0, 17.11], [1.49, 2.11, 16.95], [2.98, 0.01, 29.51], [1.49, 2.11, 29.51], [2.98, 2.11, 27.44], [1.49, 0.01, 27.44], [2.98, 0.01, 25.38], [1.49, 2.11, 25.38], [2.98, 2.11, 23.3], [1.49, 0.01, 23.3], [2.98, 0.01, 21.23], [1.49, 2.11, 21.22], [2.98, 2.11, 19.2], [1.49, 0.0, 19.12]], "largest_force_eV_per_A": 0.029}, "run_times": ["structure search with the learned potential PET-MAD and D3 (24 atoms): 73 s on 16 vCPUs (Intel Xeon).", "r²SCAN+rVV10 relaxation of a slab in our DFT code, 3 runs (12 to 24 atoms): 18 to 110 s each on 16 vCPUs (AMD EPYC, Intel Xeon).", "r²SCAN+rVV10 single point of a slab in our DFT code, 3 runs (12 to 24 atoms): 15 to 118 s each on 16 vCPUs (AMD EPYC, Intel Xeon)."]}